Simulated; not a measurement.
{"formula": "SrErInCl6", "space_group": "P-31c", "property": "relaxed structure and formation energy", "method": {"name": "r²SCAN+rVV10", "program": "our DFT code"}, "notes": ["A learned potential took the relaxation's first steps, and DFT finished it. No distortion of lower symmetry was looked for, except any that an order of spins or orbitals brings, so the crystal may be unstable against one.", "The hull is built from a list of measured and predicted phases of these elements, in the same method. Most of those were relaxed by a learned potential and then loosely by DFT, which in a few left the potential's cell as it was.", "Through its 6 Cl, Sr shares edges with 3 Er, and corners with 6 In. Through its 6 Cl, Er shares edges with 3 Sr, and corners with 6 In. Through its 6 Cl, In shares corners with 6 Sr and 6 Er.", "Our list of phases has no other structure of this formula, so none was compared.", "Er is calculated as trivalent, with its 4f electrons held in the core, so their moment and levels are left out. Its PAW file is pslibrary's, regenerated with an added f projector that was set by agreement with VASP.", "Holding 4f in the core leaves false steps in formation energy from one lanthanide to the next. The energy above the hull mostly cancels these steps. A frozen 4f shell overstates the lanthanides' contraction. In our r²SCAN tests against measured cells, insulators' volumes were typically 2% too large with Pr or Nd and 1 to 2% too small with Dy to Tm, against 0.5% too large with Y, La or Lu.", "The gap in r²SCAN+rVV10 is usually too narrow, but the 4f levels that are left out, above all Pr's and Tb's, can really lie inside a wide gap, and make the real one narrower still."], "structure": {"cell": {"a": 7.271, "c": 12.502}, "sites": [["Sr", "2c", "1/3", "2/3", 0.25], ["Er", "2d", "2/3", "1/3", 0.25], ["In", "2b", 0, 0, 0], ["Cl", "12i", 0.0283, 0.3835, 0.6304]], "relaxed_in": "r²SCAN+rVV10", "before_relaxation": {"source": "a calculated one from the Alexandria database", "space_group": "P-31c", "cell": {"a": 7.329, "c": 13.385}, "sites": [["Sr", "2c", "1/3", "2/3", 0.25], ["Er", "2d", "2/3", "1/3", 0.25], ["In", "2b", 0, 0, 0], ["Cl", "12i", 0.0286, 0.3813, 0.6378]]}}, "values": {"formation_energy_eV_per_atom": -2.356, "energy_above_hull_meV_per_atom": 56, "band_gap_eV": 3.89, "gap_is_direct": false, "least_direct_gap_eV": 3.92, "density_g_per_cm3": 3.38, "volume_Å3_per_atom": 31.8, "magnetic_order_without_4f_moments": "none", "dimensions_of_bonding": 3, "is_polar": false, "nearest_neighbours_Å": {"Er–Cl": 2.61, "Sr–Cl": 2.88, "In–Cl": 3.15}, "neighbours": {"Sr": "6 Cl at 2.88 Å [SrCl₆ octahedron, angles 76 to 96°]", "Er": "6 Cl at 2.61 Å [ErCl₆ octahedron, angles 85 to 94°]", "In": "6 Cl at 3.15 Å [InCl₆ octahedron, angles 84 to 96°]", "Cl": "1 Er at 2.61 Å, 1 Sr at 2.88 Å and 1 In at 3.15 Å"}, "lowest_mixture_of_other_formulas": [{"formula": "Er2InCl7", "space_group": "Pnma", "share_of_atoms": 0.37, "formation_energy_eV_per_atom": -2.376, "structure_is_by_analogy": true}, {"formula": "SrCl2", "space_group": "Pnma", "share_of_atoms": 0.333, "formation_energy_eV_per_atom": -2.932, "structure_is_by_analogy": true}, {"formula": "ErIn2Cl5", "space_group": "Pnma", "share_of_atoms": 0.296, "formation_energy_eV_per_atom": -1.874, "structure_is_by_analogy": true}], "energy_above_that_mixture_meV_per_atom": 56}, "notes_on_the_results": {"notes": ["The formation energy is relative to fcc Sr (ferromagnetic in r²SCAN+rVV10, unlike the real metal; the moments lower that metal by about 8 meV per Sr atom), hcp Er (taken without spin, though weak 5d moments would lower that metal by about 20 meV per atom in r²SCAN with 4f frozen), fcc In and Cl₂ molecules.", "The SrCl₂ in the mixture lies 9 meV per atom below a measured form, which is in space group Fm-3m (COD 1541509).", "No moments survive from a start with parallel spins.", "The band gap is indirect, from Γ to M. The least direct gap lies at Γ."], "on_the_method": {"known_error": "On compounds with a large volume per atom in our tests, it missed measured formation enthalpies by 0.06 eV per atom and volumes by 1.7% on average. Its competing phases and elements may have used any of our builds. Put on one zero, their energies agreed within 0.13 meV per atom in nine of ten, but about one magnetic run in fifty ended in another state."}}, "run_times": {"relaxation_and_ground_state": ["The learned potential PET-OMat, first guess at the structure, which DFT may not use (18 atoms): 8 s on 4 vCPUs (Intel Xeon).", "Our DFT code, r²SCAN+rVV10 single point (18 atoms, 32 k-points, spin-polarised): 5 s on 16 vCPUs (AMD EPYC).", "Our DFT code, r²SCAN+rVV10 relaxation, 2 runs (18 atoms): 7 s (32 k-points, 7 steps) and 14 s (75 k-points, 2 steps) on 16 vCPUs.", "Our DFT code, r²SCAN+rVV10 single point with band energies, 2 runs (18 atoms, 32 k-points): 7 s (bands at 9 k-points) and 14 s (bands at 25 k-points) on 16 vCPUs (Intel Xeon).", "Together these used 13 vCPU-minutes."]}}